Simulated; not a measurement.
{"formula": "La2AgCuO2Te2", "space_group": "P-4m2", "property": "electric field gradients and quadrupole couplings", "method": {"name": "r²SCAN", "program": "dft", "known_error": "In our tests on 74 crystals, 83 quadrupole couplings of various elements lay typically 10% from the measured ones, and within 25% four times in five, though small ones can be far off."}, "notes": ["The gradients are for atoms at rest. Vzz is the tensor's principal value of largest size. A coupling is the size of eQVzz/h, for the isotope's tabulated quadrupole moment Q (Stone, IAEA, INDC(NDS)-0833, 2021). A site's number counts its element's sites in the structure's order.", "Spin–orbit coupling is left out, which can move the gradients at and beside Te. In our tests it moved some heavy elements' by next to nothing, and Bi's in Bi₂Se₃ by over half.", "The remaining notes are on the crystal's structure and ground state.", "r²SCAN puts Cu's and Ag's filled d levels too high, so such a compound's gap is typically 0.6 to 1.1 eV too narrow, and can close.", "With spin–orbit coupling a gap in r²SCAN is usually too narrow, so it needn't be nearer the real one than the gap without."], "structure": {"cell": {"a": 4.21, "c": 9.703}, "sites": [["Ag", "1a", 0, 0, 0], ["La", "2g", 0, 0.5, 0.3793], ["Cu", "1b", 0.5, 0.5, 0], ["O", "1c", 0.5, 0.5, 0.5], ["O", "1d", 0, 0, 0.5], ["Te", "2g", 0, 0.5, 0.8127]], "relaxed_in": "r²SCAN", "starting_structure": "a calculated one from the Open Quantum Materials Database"}, "values": {"sites": {"Ag": {"Vzz_1e21_V_per_m2": -1.44, "asymmetry": 0.0}, "La": {"Vzz_1e21_V_per_m2": 11.6, "asymmetry": 0.0, "isotope": "139La", "quadrupole_coupling_size_MHz": 57.8, "highest_NQR_line_MHz": 12.4}, "Cu": {"Vzz_1e21_V_per_m2": -0.79, "asymmetry": 0.0, "Vzz_axis": "along c", "isotope": "63Cu", "quadrupole_coupling_size_MHz": 4.2, "highest_NQR_line_MHz": 2.1}, "O1": {"Vzz_1e21_V_per_m2": 0.198, "asymmetry": 0.0, "isotope": "17O", "quadrupole_coupling_size_MHz": 0.123, "highest_NQR_line_MHz": 0.037}, "O2": {"Vzz_1e21_V_per_m2": 0.184, "asymmetry": 0.0, "isotope": "17O", "quadrupole_coupling_size_MHz": 0.114, "highest_NQR_line_MHz": 0.034}, "Te": {"Vzz_1e21_V_per_m2": 10.9, "asymmetry": 0.18}}}, "ground_state": {"method": "r²SCAN", "program": "dft", "energy_above_hull_meV_per_atom": 29, "magnetic_order": "none"}, "notes_on_the_results": {"notes": ["By Löwdin's projections, Cu's d orbitals hold 9.88 electrons, and dxy + dx²−y² − (dxz + dyz)/2 − dz² is 0.00, with z along the axis of Vzz. These counts move charge from anions to cations, so they compare only between sites with like neighbours, and to about 0.03 electron. A positive imbalance makes Vzz more positive, but uneven p orbitals, which aren't counted, often outweigh it."]}, "run_times": {"this_property": ["r²SCAN single point with electric field gradients (8 atoms, 256 k-points): 20 s on 4 vCPUs (AMD EPYC).", "r²SCAN single point (8 atoms, 256 k-points): 19 s on 4 vCPUs (AMD EPYC).", "Together these used 2.6 vCPU-minutes."]}}